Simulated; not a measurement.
{"formula": "Sr", "space_group": "Fm-3m", "property": "relaxed structure and ground state", "method": {"name": "AM05", "program": "VASP 6.6.1", "in_general": "The crystal is relaxed with density functional theory in VASP, a plane-wave PAW code, using AM05, a GGA functional, with spin. DFT starts from a learned potential's guess (PET-MAD or PET-OMat) where that lies near the starting structure, and from the starting structure too where the guess goes far. A few collinear magnetic orders are tried wherever a moment survives, and the relaxation keeps the starting symmetry unless such an order lowers it. All this is at 0 K, for perfectly ordered crystals, without zero-point energy, spin–orbit coupling, a Hubbard U or long-range dispersion forces. VASP gives the energies, forces and stresses, and our own optimiser moves the atoms and the cell, with the stress corrected for the finite cutoff."}, "values": {"volume_Å3_per_atom": 53.41, "density_g_per_cm3": 2.72, "formation_energy_eV_per_atom": 0.0, "band_gap_eV": 0.0, "magnetic_order": "none"}, "structure": {"cell": {"a": 5.978}, "sites": [["Sr", "4a", 0, 0, 0]], "relaxed_in": "AM05", "starting_structure": "a measured one from the Crystallography Open Database", "before_relaxation": {"space_group": "Fm-3m", "cell": {"a": 6.085}, "sites": [["Sr", "4a", 0, 0, 0]]}}, "measured": ["Measured at an unlisted temperature: a = 6.085 Å (Wyckoff, Crystal Structures, volume 1, 1963; COD 9008484). The relaxed volume is 5.2% smaller."], "notes_on_the_results": {"notes": ["Relaxed Sr: space group Fm-3m, 1 atom in the primitive cell, 53.41 Å³ per atom, 2.72 g/cm³", "Neighbours: Sr has 12 Sr at 4.23 Å [cuboctahedron].", "Formation energy: 0.000 eV per atom, from fcc Sr (space group Fm-3m).", "Magnetism: no moments survive from a start with parallel spins.", "Band gap (AM05): none, or under 0.05 eV, as the valence and conduction bands touch or nearly do. The density of states at the Fermi level, averaged over about 0.1 eV, is 1.04 per eV per atom."]}, "run_times": {"this_calculation": ["VASP, AM05 single point (1 atom, 5×5×5 k-mesh, spin-polarised, light settings): 10 s on 16 vCPUs (AMD EPYC).", "The learned potential PET-OMat, finite-difference Hessian to precondition DFT's relaxation, 3 runs (1 atom): 8 to 10 s each on 4 vCPUs (Intel Xeon), summing to 27 s.", "VASP, AM05 relaxation, 3 runs (1 atom): from 27 s (1,024 k-points, 3 steps) to 42 s (13×13×13 k-mesh, 3 steps) on 16 vCPUs, summing to 1.7 min.", "VASP, AM05 single point with band energies (1 atom, 9×9×9 k-mesh, bands at 85 k-points): 17 s on 16 vCPUs (AMD EPYC).", "Together these used 37 vCPU-minutes."]}}